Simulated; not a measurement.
{"formula": "SrNi2TeO6", "space_group": "R3", "property": "relaxed structure and formation energy", "method": {"name": "r²SCAN+U (U = 2.4 eV on Ni)", "program": "dft", "known_error": "On oxides and halides with a U in our tests, it missed measured formation enthalpies by 0.03 eV per atom and volumes by 1% on average. Its competing phases and elements may have used any of our builds. Put on one zero, their energies agreed within 0.13 meV per atom in nine of ten, but about one magnetic run in fifty ended in another state."}, "notes": ["A learned potential took the relaxation's first steps, and DFT finished it. No distortion of lower symmetry was looked for, except any that an order of spins or orbitals brings, so the crystal may be unstable against one.", "The values with spin–orbit coupling rest on a further run, with no atom moved and the spins started along c. All the others leave it out.", "The hull is built from a list of measured and predicted phases of these elements, in the same method. Most of those were relaxed by a learned potential and then loosely by DFT, which in a few left the potential's cell as it was.", "The energies of the metals with a U, and of O₂, F₂ and Cl₂, each have a shift that is fitted to measured formation enthalpies.", "A label such as Ni1 counts that element's sites, in the structure's order.", "The formation energy is relative to fcc Sr (ferromagnetic in r²SCAN, unlike the real metal; the moments lower that metal by about 8 meV per Sr atom), Ni's fitted energy, trigonal Te and O₂'s fitted energy.", "In our tests on oxides of divalent Mn or Ni, the gap in r²SCAN with a U was mostly too narrow, by up to 1.8 eV.", "r²SCAN+U can choose the wrong magnetic order, or give one to a crystal that really has none."], "values": {"formation_energy_eV_per_atom": -1.684, "energy_above_hull_meV_per_atom": 67, "band_gap_eV": 2.63, "gap_is_direct": false, "least_direct_gap_eV": 2.8, "density_g_per_cm3": 5.94, "volume_Å3_per_atom": 11.98, "magnetic_order": "ferrimagnetic", "kind_of_order_is_decided_in_this_method": true, "net_moment_μB_per_formula_unit": 0.0, "formation_energy_with_spin_orbit_eV_per_atom": -1.677, "band_gap_with_spin_orbit_eV": 2.62, "dimensions_of_bonding": 3, "is_polar": true, "nearest_neighbours_Å": {"Te–O": 1.95, "Ni–O": 2.0, "Sr–O": 2.37}, "neighbours": {"Sr": "6 O (3 at 2.37 and 3 at 2.61 Å) [SrO₆ octahedron, uneven bonds, angles 74 to 110°; 3 more O at 3.20 Å]", "Ni1": "6 O (3 at 2.00 and 3 at 2.19 Å) [NiO₆ octahedron, angles 75 to 97°]", "Ni2": "6 O (3 at 2.09 and 3 at 2.17 Å) [NiO₆ octahedron, angles 72 to 102°]", "Te": "6 O at 1.95 Å [TeO₆ octahedron, angles 82 to 99°]", "O1": "1 Te at 1.95 Å, 2 Ni at 2.09 and 2.19 Å and 1 Sr at 2.61 Å", "O2": "1 Te at 1.95 Å, 2 Ni at 2.00 and 2.17 Å and 1 Sr at 2.37 Å"}, "shortest_distances_of_other_pairs_Å": {"Sr–Ni": 3.09, "Ni–Ni": 3.82}, "lowest_mixture_of_other_formulas": [{"formula": "Ni3TeO6", "space_group": "R3", "share_of_atoms": 0.5, "formation_energy_eV_per_atom": -1.263, "structure_is_from": "the Materials Project"}, {"formula": "Sr2NiTeO6", "space_group": "I4/m", "share_of_atoms": 0.5, "formation_energy_eV_per_atom": -2.227, "structure_is_from": "the Materials Project"}], "energy_above_that_mixture_meV_per_atom": 61}, "structure": {"cell": {"a": 5.341, "c": 14.551}, "sites": [["Sr", "3a", 0, 0, 0], ["Ni", "3a", 0, 0, 0.2124], ["Ni", "3a", 0, 0, 0.7237], ["Te", "3a", 0, 0, 0.5262], ["O", "9b", 0.0016, 0.6808, 0.462], ["O", "9b", 0.1, 0.3633, 0.281]], "relaxed_in": "r²SCAN+U (U = 2.4 eV on Ni)", "before_relaxation": {"source": "a calculated one from the Open Quantum Materials Database", "space_group": "R3", "cell": {"a": 5.325, "c": 14.379}, "sites": [["Sr", "3a", 0, 0, 0], ["Ni", "3a", 0, 0, 0.2161], ["Ni", "3a", 0, 0, 0.7286], ["Te", "3a", 0, 0, 0.5293], ["O", "9b", 0.0006, 0.676, 0.4647], ["O", "9b", 0.1023, 0.3604, 0.2857]]}}, "notes_on_the_results": {"notes": ["Through its 6 O, Sr shares a face with 1 Ni, edges with 3 Ni, and corners with 3 Ni and 6 Te. Through its 6 O, Ni1 shares a face with 1 Sr, edges with 3 Te, and corners with 3 Sr and 6 Ni (Ni–O–Ni 126 to 150°). Through its 6 O, Ni2 shares a face with 1 Te, edges with 3 Sr, and corners with 6 Ni (Ni–O–Ni 126 to 150°) and 3 Te. Through its 6 O, Te shares a face with 1 Ni, edges with 3 Ni, and corners with 6 Sr and 3 Ni.", "The crystal lies 67 meV per atom above another structure of this formula, one from our own calculations in space group C2/m. That structure has a formation energy of −1.751 eV per atom and 13.8 Å³ per atom, and is listed with 10 atoms in its primitive cell. On its own mesh of k-points, that structure's gap is 2.8 eV in r²SCAN+U (a full calculation may find another magnetic order, and a gap that differs by about 1 eV).", "Its opposed Ni moments are equal, as in an antiferromagnet, and it counts as ferrimagnetic only because no symmetry relates their sites.", "Occupations of the d shells' natural orbitals, out of 1 for each spin, with U = 2.4 eV on Ni: Ni1, majority 1.00 × 2, 0.99 × 3 and minority 1.00 × 2, 0.99, 0.15 × 2; Ni2, majority 1.00 × 3, 0.99 × 2 and minority 1.00 × 3, 0.14 × 2.", "The band gap runs from the top of the valence bands at a point near k = (0, 0, 1.07) in the spin of the positive moments to the bottom of the conduction bands at Γ in the other. The least direct gap within one spin lies at Γ. Here k is in the reciprocal axes of the conventional cell."]}, "run_times": {"relaxation_and_ground_state": ["The learned potential PET-OMat, first guess at the structure, which DFT may not use (10 atoms): 9 s on 4 vCPUs (AMD EPYC).", "r²SCAN+U single point, 10 runs: from 9 s (10 atoms, 98 k-points, light settings) to 45 s (10 atoms, 7×7×7 k-mesh, spin-polarised) on 4 vCPUs (AMD EPYC), summing to 3.1 min.", "r²SCAN+U single point, 4 runs (20 atoms, spin-polarised, light settings): from 12 s (54 k-points) to 21 s (64 k-points) on 16 vCPUs (AMD EPYC), summing to 57 s.", "r²SCAN+U relaxation, 3 runs (spin-polarised): from 11 s (10 atoms, 98 k-points, 5 steps) to 12 s (10 atoms, 98 k-points, 6 steps) on 16 vCPUs (AMD EPYC), summing to 34 s.", "r²SCAN+U single point with band energies, 3 runs (10 atoms, 7×7×7 k-mesh, spin-polarised): from 12 s (bands at 25 k-points) to 19 s (bands at 92 k-points) on 16 vCPUs (AMD EPYC), summing to 48 s.", "r²SCAN+U single point with band energies (10 atoms, 4×4×4 k-mesh, bands at 14 k-points, spin-polarised): 20 s on 4 vCPUs (AMD EPYC).", "r²SCAN+U+SOC single point with band energies (10 atoms, 4×4×4 k-mesh, bands at 14 k-points): 36 s on 16 vCPUs (AMD EPYC).", "Together these used 61 vCPU-minutes."]}}